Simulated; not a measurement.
{"guest": "F", "face": "CoSi(100)", "about": "F in place of Co, from the face inwards. That bears on whether it gathers at the face of a growing film of CoSi, or is buried in it. The face was cut from the crystal with a = 4.42 Å, with Co and Si outermost. In r²SCAN+rVV10 a thinner clean slab has a lower magnetic state, which isn't used.", "method": "Plane-wave PAW DFT in VASP 6.6.1, with its usual datasets at 450 eV. rev-vdW-DF2 made the structures, from the proposals of the learned potential PET-MAD. RPBE, BEEF-vdW and r²SCAN+rVV10 are single points on those, with all lengths scaled to each one's own lattice. The face is an ideal one, in a small cell with no other defect, and energies are electronic unless they say otherwise. The slab is Co40Si40, 9.7 Å thick with its lowest 24 atoms held, in a cell of 0.78 nm² by 23.3 Å. Its k-mesh is 3×3 for structures and 4×4 shifted for energies, which are extrapolated from a Gaussian smearing of 0.2 eV, and have a dipole correction. The slab's runs have no spin, and each state was tested for a magnet from one start in rev-vdW-DF2. Against rev-vdW-DF2's, lengths are +0.9% in RPBE, +0.3% in BEEF-vdW, -0.9% in r²SCAN+rVV10. The guest is counted from HF less ½ H2, in the gas, and the atom that it replaces from ferromagnetic solid Co, which needn't be in equilibrium with this compound.", "search": "One Co atom was replaced in each of 4 of its planes. At each site, PET-MAD relaxed 32 starts up to 1.5 Å off the site, and DFT the lowest one or two that stayed within 2.4 Å of it and left the other atoms on theirs. Any structure in which whole planes of the film had slid was set aside, even if lower, since these values are for the unfaulted film. The guest may be lower between the atoms, on top of the face, or where a neighbour has filled the site, none of which is sought here, and nor is any barrier.", "known_errors": ["Our check against measurements, mostly quoted ones, had only lone atoms in pure metals, with no halogen and only two on a lattice site. It added the interstitials' zero-point energies. For the deepest H's energy against the enthalpy of solution in the bulk, in 14 cases (H), rev-vdW-DF2 was off by a mean 0.11 eV (24% of their mean size), and by 21% in the changes between them, which met our mark. The first figure is 42% in RPBE, 52% in BEEF-vdW and 23% in r²SCAN+rVV10. For the face's state against the deepest, beside the enthalpy of segregation, in 15 cases (C, S, Si and H), rev-vdW-DF2 was off by a mean 0.29 eV (23% of their mean size), and by 56% in the changes between them, which missed our mark. The first figure is 25% in RPBE, 25% in BEEF-vdW and 30% in r²SCAN+rVV10. Those on a lattice site were off by 0.70 eV (50%) and 0.75 eV (79%), against measurements that we had marked beforehand as weak.", "In random samples, the differences between a case's states and tops moved by a mean 0.01 eV (1% of their mean size) and at most 0.10 eV, in 174 cases, with two more k-points each way in rev-vdW-DF2. Lone atoms' formation energies then moved by a mean 0.01 eV (1% of their mean size) and at most 0.14 eV, in 171 cases. The Bader charges' grid wasn't tested.", "Our DFT code, a second code with its own datasets, differed on the energies between states and tops by a mean 0.02 eV (1% of their mean size) and at most 0.14 eV, in 122 cases, and in r²SCAN+rVV10 by a mean 0.02 eV (1% of their mean size) and at most 0.15 eV, in 122 cases. It didn't repeat the formation energies.", "On lattice sites, a larger slab moved those differences in rev-vdW-DF2 by a mean 0.11 eV (13% of their mean size) and at most 0.53 eV, in 18 cases, and the formation energies by a mean 0.09 eV (5% of their mean size) and at most 0.59 eV, in 20 cases.", "Between the atoms, a larger slab moved those differences in rev-vdW-DF2 by a mean 0.08 eV (4% of their mean size) and at most 0.37 eV, in 9 cases, and the formation energies by a mean 0.05 eV (4% of their mean size) and at most 0.20 eV, in 9 cases.", "With three times the starts, on the same potential, 1 of 119 states and 1 of 15 tops were new or over 0.05 eV lower."], "sites": [{"site_under_the_outermost_atoms_Å": 0.1, "the_guest_lies": "beside or over the vacancy, rather than in it", "formation_energy_eV": {"rev-vdW-DF2": -0.13, "RPBE": 0.22, "BEEF-vdW": 0.03, "r²SCAN+rVV10": -0.27, "range": "0.49 eV, 302% of their mean size", "signs": "differ"}, "energy_over_that_at_4.3_Å_eV": {"rev-vdW-DF2": -3.85, "RPBE": -3.93, "BEEF-vdW": -3.94, "r²SCAN+rVV10": -4.14, "range": "0.29 eV, 7% of their mean size", "signs": "agree"}, "in_rev-vdW-DF2": {"move_off_the_site_Å": 1.84, "height_over_the_clean_face's_outermost_atoms_Å": 1.12, "nearest_neighbours_Å": {"Si": [1.7]}, "bader_charge_e": -0.87, "largest_move_of_a_film_atom_Å": 0.28, "it_and_its_neighbours_Å": "F 0.00 0.00 1.12; Si 0.81 -0.14 -0.38"}}, {"site_under_the_outermost_atoms_Å": 0.9, "outcome": "No minimum was found with the guest on that site. DFT's starts ended 2 with the guest over 2.4 Å from the site."}, {"site_under_the_outermost_atoms_Å": 3.0, "the_guest_lies": "beside or over the vacancy, rather than in it", "formation_energy_eV": {"rev-vdW-DF2": 3.13, "RPBE": 3.59, "BEEF-vdW": 3.45, "r²SCAN+rVV10": 3.15, "range": "0.46 eV, 14% of their mean size", "signs": "agree"}, "energy_over_that_at_4.3_Å_eV": {"rev-vdW-DF2": -0.58, "RPBE": -0.56, "BEEF-vdW": -0.53, "r²SCAN+rVV10": -0.71, "range": "0.18 eV, 30% of their mean size", "signs": "agree"}, "in_rev-vdW-DF2": {"move_off_the_site_Å": 0.93, "height_over_the_clean_face's_outermost_atoms_Å": -2.62, "nearest_neighbours_Å": {"Si": [1.79], "Co": [2.18]}, "bader_charge_e": -0.91, "largest_move_of_a_film_atom_Å": 0.54, "it_and_its_neighbours_Å": "F 0.00 0.00 -2.62; Si 0.85 1.54 -2.95; Co -1.50 1.51 -2.15"}}, {"site_under_the_outermost_atoms_Å": 4.3, "the_guest_lies": "in the site", "formation_energy_eV": {"rev-vdW-DF2": 3.71, "RPBE": 4.15, "BEEF-vdW": 3.98, "r²SCAN+rVV10": 3.86, "range": "0.44 eV, 11% of their mean size", "signs": "agree"}, "in_rev-vdW-DF2": {"move_off_the_site_Å": 0.77, "height_over_the_clean_face's_outermost_atoms_Å": -4.96, "nearest_neighbours_Å": {"Si": [1.82, 2.21]}, "bader_charge_e": -0.95, "largest_move_of_a_film_atom_Å": 0.16, "it_and_its_neighbours_Å": "F 0.00 0.00 -4.96; Si -0.08 -0.49 -6.71; Si 0.79 -1.97 -4.34"}}], "doubts": ["Some of these results are doubtful; see the notes after them."], "notes_on_the_results": {"doubts": ["The clean slab may be a magnet, as its test with spin gave no usable energy.", "The state at 0.1 Å isn't the lowest that was found. A structure with the guest over 2.4 Å from the site lies 0.62 eV lower, in rev-vdW-DF2 on the structures' mesh, and such structures weren't sought for themselves."]}, "run_times": ["rev-vdW-DF2 single points on a crystal at several volumes in VASP, 2 runs (2 to 8 atoms): 432 to 525 s each on 16 vCPUs (AMD EPYC).", "RPBE single points on a crystal at several volumes in VASP, 2 runs (2 to 8 atoms): 76 to 93 s each on 16 vCPUs (AMD EPYC).", "BEEF-vdW single points on a crystal at several volumes in VASP, 2 runs (2 to 8 atoms): 399 to 598 s each on 16 vCPUs (AMD EPYC).", "r²SCAN+rVV10 single points on a crystal at several volumes in VASP, 2 runs (2 to 8 atoms): 214 to 354 s each on 16 vCPUs (AMD EPYC).", "a search with the learned potential PET-MAD, 5 runs (80 atoms): 92 to 124 s each on 16 vCPUs (AMD EPYC).", "rev-vdW-DF2 relaxation of a slab in VASP, with the learned potential PET-MAD choosing the steps, 11 runs (80 atoms): 978 to 10,299 s each on 16 vCPUs (AMD EPYC, Intel Xeon).", "rev-vdW-DF2 single point on a slab in VASP, with Bader's charges by critic2, 5 runs (80 atoms): 771 to 1,496 s each on 16 vCPUs (AMD EPYC, Intel Xeon).", "RPBE, BEEF-vdW and r²SCAN+rVV10 single points on a slab in VASP, 4 runs (80 atoms): 1,934 to 3,382 s each on 16 vCPUs (AMD EPYC).", "rev-vdW-DF2 test for spin in VASP, 4 runs (80 atoms): 3,504 to 12,509 s each on 16 vCPUs (AMD EPYC).", "rev-vdW-DF2 relaxation of a molecule, and its single points in four functionals, in VASP, 2 runs (2 atoms): 132 to 278 s each on 16 vCPUs (AMD EPYC, Intel Xeon)."]}